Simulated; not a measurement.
{"formula": "CsLiGa2H8", "space_group": "R-3", "property": "refractive index and optical absorption", "method": {"name": "r²SCAN by independent particles, moved to HSE06's gap, without excitons, local fields, phonons or spin–orbit coupling", "program": "dft", "known_error": "In our tests on 54 crystals with direct gaps over 1.2 eV, it missed the refractive index measured below the gap by 3% on average, while Abbe numbers were about a quarter too high, and absorption near the edge was often only half the measured."}, "notes": ["The onsets share the error of HSE06's gap. In our tests on 19 crystals other than halides to which it gave over 6 eV, HSE06 missed the measured gap, mostly an edge of absorption, by 0.65 eV on average, and was usually too narrow.", "Coordinates of k are in the reciprocal axes of the conventional cell.", "The remaining notes are on the crystal's structure and ground state.", "The gap in r²SCAN is typically 20 to 30% too narrow, by our tests."], "values": {"refractive_index_at_long_wavelengths": 1.67, "electronic_permittivity": 2.78, "refractive_index_at_589_nm": 1.7, "refractive_index_at_589_nm_by_polarisation": {"across c": 1.7, "along c": 1.69}, "birefringence_at_long_wavelengths": 0.011, "birefringence_at_589_nm": 0.012, "abbe_number": 31, "onset_of_direct_absorption_at_1_per_μm_eV": 6.37, "onset_above_band_gap_eV": 0.23, "onset_of_direct_absorption_at_10_per_μm_eV": 6.5, "direct_absorption_at_589_nm_per_μm": 0, "efficiency_of_an_ideal_solar_cell_0.5_μm_thick_by_direct_absorption_percent": 0.0}, "structure": {"cell": {"a": 5.138, "c": 23.99}, "sites": [["Cs", "3a", 0, 0, 0], ["Li", "3b", 0, 0, 0.5], ["Ga", "6c", 0, 0, 0.2351], ["H", "6c", 0, 0, 0.3017], ["H", "18f", 0.0164, 0.4004, 0.8828]], "relaxed_in": "r²SCAN", "starting_structure": "a calculated one from the Alexandria database"}, "ground_state": {"method": "r²SCAN", "program": "dft", "energy_above_hull_meV_per_atom": 12, "magnetic_order": "none"}, "notes_on_the_results": {"notes": ["Every transition is moved up by 0.68 eV, which makes the least direct gap 6.31 eV, as in HSE06. The band gap in HSE06 is 6.14 eV, and without phonons nothing is absorbed between the two.", "The transition across r²SCAN's least direct gap, at the zone-boundary point k = (0, 0.5, 1), is forbidden or nearly so: its Kane energy 2|p|²/m is under 0.01 eV. The first transition at that point whose mean Kane energy is 1 eV or more lies 0.17 eV higher.", "The polarisations' onsets lie close together: their spread, from where one reaches 1 per μm to where all do, is 0.07 eV.", "Up to 13 eV, the mean ε₂, smoothed by 0.1 eV, has a peak of 6.8 at 7.4 eV."]}, "run_times": {"this_property": ["HSE06 single point with band energies (12 atoms, 32 k-points, bands at 3 k-points): 10 s on 16 vCPUs (Intel Xeon).", "r²SCAN single point with independent-particle optics (12 atoms, 108 k-points, 65 bands, k·p interpolation between the k-points): 55 s on 4 vCPUs (Intel Xeon).", "r²SCAN single point with independent-particle optics (12 atoms, 108 k-points, 1 k-point for the optics, 27 empty bands): 10 s on 4 vCPUs (Intel Xeon).", "Together these used 7.0 vCPU-minutes."]}}